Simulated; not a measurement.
{"formula": "MgCoSnO4", "space_group": "Imma", "property": "a calculation that gave no result", "of": {"calculation": "magnetocrystalline anisotropy", "settings": {"functional": "r2SCAN", "self-consistent": false}}, "method": {"name": "magnetocrystalline anisotropy, for the crystal as relaxed in r²SCAN+U (U = 2.3 eV on Co)", "program": "dft"}, "notes": ["The remaining notes are on the crystal's structure and ground state.", "In our tests on oxides, the gap in r²SCAN with a U missed measured ones by 0.5 eV on average, and was about as often too wide as too narrow.", "r²SCAN+U can choose the wrong magnetic order, or give one to a crystal that really has none."], "structure": {"cell": {"a": 6.03, "b": 6.221, "c": 8.714}, "sites": [["Mg", "4e", 0, 0.25, 0.6369], ["Co", "4c", 0.25, 0.25, 0.25], ["Sn", "4a", 0, 0, 0], ["O", "8h", 0, 0.0151, 0.2335], ["O", "8i", 0.2327, 0.25, 0.0007]], "relaxed_in": "r²SCAN+U (U = 2.3 eV on Co)", "starting_structure": "a calculated one from the Alexandria database"}, "ground_state": {"method": "r²SCAN+U", "program": "dft", "energy_above_hull_meV_per_atom": 6, "magnetic_order": "antiferromagnetic"}, "notes_on_the_results": {"notes": ["The anisotropy is not settled, since the spins' response to spin–orbit coupling comes out unstable. An unstable response may be the method's fault, or the calculated collinear order may be no minimum."]}, "run_times": {"this_calculation": ["r²SCAN single point with force-theorem magnetic anisotropy, stopped by an error, 3 runs (28 atoms, 36 k-points, spin-polarised): 52 to 83 s each on 16 vCPUs (AMD EPYC), summing to 3.1 min."]}}